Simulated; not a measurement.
{"formula": "YNi6Ge4", "space_group": "P-6m2", "property": "optical response and colour of a metal", "method": {"name": "r²SCAN", "program": "dft", "known_error": "In our tests on 21 metals, its reflectance near 633 nm missed the measured one by 4 percentage points in the median, but by 19 to 28 in copper, TiN and AuAl₂, and in an earlier test by 38 in VN."}, "notes": ["The spectrum is that of independent particles, without local fields or spin–orbit coupling. The free electrons' damping isn't calculated, but taken as 0.1 eV. The transitions between bands are smeared by 0.1 eV, and their lifetimes, which would smooth peaks and dips, are left out.", "A reflectance is a flat surface's at normal incidence, and the colour is that of its mirror reflection in daylight. They and ε are means over polarisations. The film is free-standing and has that mean ε, and the sunlight is AM1.5G. The sphere is far smaller than the wavelength, and a value for a range is a mean over photon energy.", "The lowest plasmon is taken as the first energy at which ε₁ rises through zero with an ε₂ under 2, or under 5 if that zero is sharp. The strongest peak of energy loss can lie far higher. Over 8 eV ε₁ often grazes zero, so the plasmon can be many eV wide, and another zero could have counted. Its energy hasn't been tested against measurement."], "structure": {"cell": {"a": 6.751, "c": 3.748}, "sites": [["Y", "1a", 0, 0, 0], ["Ni", "3j", 0.5369, 0.4631, 0], ["Ni", "3k", 0.2056, 0.7944, 0.5], ["Ge", "1c", "1/3", "2/3", 0], ["Ge", "3k", 0.8079, 0.1921, 0.5]], "relaxed_in": "r²SCAN", "starting_structure": "a calculated one from the Alexandria database"}, "values": {"unscreened_plasma_energy_of_free_electrons_eV": 3.17, "least_unscreened_plasma_energy_over_polarisations_eV": 2.93, "polarisation_of_plasmon_and_onset": "along c", "lowest_plasmon_eV": 17.98, "interband_onset_eV": null, "reflectance_percent": {"450 nm": 42, "550 nm": 51, "633 nm": 54, "650 nm": 54}, "permittivity_at_633_nm": {"ε1": 0.21, "ε2": 20}, "interband_ε2": {"0.5 eV": 73, "0.75 eV": 46, "1 eV": 28, "1.25 eV": 23, "1.5 eV": 21, "2 eV": 19, "3 eV": 13, "5 eV": 10}, "colour_CIELAB": {"L*": 76, "a*": 1, "b*": 9, "C*": 9}, "sunlight_absorbed_by_an_opaque_piece_percent": 45, "daylight_through_a_10_nm_film_percent": 28, "width_of_hyperbolic_range_eV": 0.0, "absorption_of_a_small_sphere_in_water_um2_per_um3": {"400 to 700 nm": 16, "700 to 1350 nm": 5.9}, "mean_interband_ε2_from_800_to_2500_nm": 35}, "ground_state": {"method": "r²SCAN", "program": "dft", "energy_above_hull_meV_per_atom": 7, "magnetic_order": "none"}, "notes_on_the_results": {"notes": ["The free electrons' plasma energy is 3.17 eV (2.9 across c and 3.6 along c). The plasmon is given for light polarised along c, where the crystal conducts best. That polarisation's ε₁ first rises through zero at 1.10 eV, but with an ε₂ of 25 that is too damped to count as a plasmon. The lowest zero that is sharp, or has little loss, is the plasmon at 17.98 eV.", "For light polarised along c, the ε₂ of the transitions between bands is already over 1 at 0.3 eV, the lowest energy that is looked at, so no onset is given. A clear window, in which it stays under 1 just above the plasmon, is looked for only where the plasmon lies under 5 eV.", "At 633 nm, by axis, ε is 1.9 + 21i across c and −3.1 + 17i along c. Depending on the polarisation, it reflects 53% across c and 55% along c, a contrast of 2 points.", "The absorption of a small sphere of it in water has no strong, clear peak between 0.5 and 5 eV, but rises to 48 μm² per μm³ by 5 eV. The sphere's plasmon needs ε₁ near −3.5 and a small ε₂.", "From 1.68 eV to 2.06 eV, ε₁ is negative for one polarisation and positive for another, and that is the widest of several such stretches. But to count as hyperbolic it has to be larger in size than ε₂ in both, and no such range is 0.05 eV wide. Within that stretch it comes nearest at 1.81 eV, where ε is 2.9 + 21i across c and −2.9 + 21i along c."]}, "run_times": {"this_property": ["r²SCAN single point with independent-particle optics (11 atoms, 588 k-points, 173 bands, k·p interpolation between the k-points): 2.6 min on 4 vCPUs (AMD EPYC)."]}}